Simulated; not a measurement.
{"formula": "Tl3Cd2VF9", "space_group": "P-3m1", "property": "Bader charges", "method": {"name": "r²SCAN+U (U = 1 eV on V), with Bader's analysis of the density", "program": "our DFT code", "known_error": "In our tests on over 100 crystals, our DFT code's and VASP's mean charges of an element differed by 0.01 e in the median, and by about 0.3 e at most, in perchlorates, where our DFT code's match a calculation with all the electrons."}, "notes": ["A Bader charge is not an oxidation state: in a salt it's usually smaller, and in an alloy it also counts how the atoms share the space.", "Our own script averages the atoms' charges, and gives any maximum of the density on a bond between two like atoms of a non-metal or metalloid to those atoms.", "The values leave out spin–orbit coupling.", "The remaining notes are on the crystal's structure and ground state.", "The ground state's two gaps alone don't show whether spin–orbit coupling has inverted the bands.", "In our tests on five chlorides and bromides, the gap in r²SCAN with a U was up to 1.5 eV too narrow. We have tested no fluoride, whose gap may be several eV too narrow.", "With spin–orbit coupling a gap in r²SCAN+U is usually too narrow, unless the bands are inverted, so it needn't be nearer the real one than the gap without.", "r²SCAN+U can choose the wrong magnetic order, or give one to a crystal that really has none."], "caution": "The crystal's structure or ground state is in some doubt; see the notes after the results.", "values": {"mean_charges_e": {"Tl": 0.88, "Cd": 1.5, "V": 1.62, "F": -0.81}, "mean_basin_volumes_Å3": {"Tl": 27.3, "Cd": 13.4, "V": 10.0, "F": 13.9}}, "structure": {"cell": {"a": 6.128, "c": 7.504}, "sites": [["Tl", "1a", 0, 0, 0], ["Tl", "2d", "1/3", "2/3", 0.3334], ["Cd", "2d", "1/3", "2/3", 0.8245], ["V", "1b", 0, 0, 0.5], ["F", "3e", 0.5, 0, 0], ["F", "6i", 0.1611, 0.8389, 0.6584]], "relaxed_in": "r²SCAN+U (U = 1 eV on V)", "starting_structure": "a calculated one from the Alexandria database"}, "ground_state": {"method": "r²SCAN+U", "program": "our DFT code", "energy_above_hull_meV_per_atom": 23, "magnetic_order": "ferromagnetic", "kind_of_order_is_decided_in_this_method": false}, "notes_on_the_results": {"notes": ["The remaining notes are on the crystal's structure and ground state.", "The magnetic order is undecided, since the lowest states are too close to rank with confidence."]}, "run_times": {"this_property": ["Our DFT code, r²SCAN+U single point with Bader charges (15 atoms, 144 k-points, spin-polarised): 82 s on 4 vCPUs (Intel Xeon)."]}}